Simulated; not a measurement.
{"formula": "Ti4FeRu5", "space_group": "P4/mmm", "property": "Mössbauer parameters", "of": {"nucleus": "99Ru"}, "method": {"name": "r²SCAN", "program": "dft", "known_error": "In our tests its isomer shifts missed 11 measured ones by 0.06 mm/s on average, of a range of 1.9."}, "notes": ["The parameters are for atoms at rest. Velocities are for the γ ray of 89.4 keV. The coupling is eQVzz, for the excited level's tabulated quadrupole moment Q of +231 mb (Stone, IAEA, INDC(NDS)-0833, 2021). A site's number counts its element's sites in the structure's order.", "The hyperfine field rests on the calculated magnetic order, leaves out its orbital and dipolar parts, which can be as large, and isn't given as a value. In our tests on two oxides, with parallel spins, it was 0.9 and 2.9 times the measured one.", "The isomer shift is against Ru metal, from the density at the nucleus by a straight line that is fitted to the measured shifts of 11 sites. Four of those are complex ions, which we calculated in salts of our own choice. We haven't compared this nucleus's calculated couplings with measured ones.", "The gradients are those of the magnetic state, whose order, uneven filling of the orbitals or slight distortion can give a site a gradient or an asymmetry that the structure's symmetry forbids.", "The remaining notes are on the crystal's structure and ground state.", "r²SCAN puts the magnetic metals Cr, Fe and Co too low in energy beside many of their compounds, so one that has been made can seem unstable, most of all where that element is among its competing phases.", "r²SCAN can give a metal moments that are too large, or that the real one lacks, and can choose the wrong order."], "caution": "Some of these results are doubtful; see the notes after them.", "values": {"sites": {"Ru1": {"isomer_shift_mm_per_s": 0.03, "quadrupole_coupling_mm_per_s": null, "contact_hyperfine_field_T": null}, "Ru2": {"isomer_shift_mm_per_s": -0.11, "quadrupole_coupling_mm_per_s": -0.14, "Vzz_1e21_V_per_m2": -1.77, "asymmetry": 0, "Vzz_axis": "along c", "contact_hyperfine_field_T": null}, "Ru3": {"isomer_shift_mm_per_s": 0.03, "quadrupole_coupling_mm_per_s": 0.02, "contact_hyperfine_field_T": null}}, "mean_isomer_shift_mm_per_s": -0.02}, "structure": {"cell": {"a": 3.06, "c": 15.16}, "sites": [["Ti", "2g", 0, 0, 0.194], ["Ti", "2g", 0, 0, 0.3979], ["Fe", "1a", 0, 0, 0], ["Ru", "1d", 0.5, 0.5, 0.5], ["Ru", "2h", 0.5, 0.5, 0.0974], ["Ru", "2h", 0.5, 0.5, 0.2985]], "relaxed_in": "r²SCAN", "starting_structure": "a calculated one from the Alexandria database"}, "ground_state": {"method": "r²SCAN", "program": "dft", "energy_above_hull_meV_per_atom": 8, "magnetic_order": "antiferromagnetic", "kind_of_order_is_decided_in_this_method": false}, "notes_on_the_results": {"notes": ["At Ru1 the calculation gives a quadrupole coupling eQVzz of 0.00 mm/s, from Vzz = +0.031 along c and η = 0 (a coarser mesh of k-points changes it by 0.01 mm/s), with Vzz in 10²¹ V/m². The mesh changes the quadrupole coupling by more than its size, so it isn't given as a value.", "At Ru1 the calculation gives a contact hyperfine field of zero.", "At Ru2 the calculation gives a contact hyperfine field of size 33.3 T.", "At Ru3, a coarser mesh of k-points changes the quadrupole coupling by 0.01 mm/s.", "So its gradient, in 10²¹ V/m², isn't given as a value: Vzz = +0.27 along c and η = 0.", "At Ru3 the calculation gives a contact hyperfine field of size 0.7 T.", "By Löwdin's projections, Ru1's d orbitals hold 7.43 electrons, and dxy + dx²−y² − (dxz + dyz)/2 − dz² is 0.00, with z along the axis of Vzz; Ru2's d orbitals hold 7.49 electrons, and dxy + dx²−y² − (dxz + dyz)/2 − dz² is −0.02, with z along the axis of Vzz; Ru3's d orbitals hold 7.43 electrons, and dxy + dx²−y² − (dxz + dyz)/2 − dz² is +0.01, with z along the axis of Vzz. These counts move charge from anions to cations, so they compare only between sites with like neighbours, and to about 0.03 electron. A positive imbalance makes Vzz more positive, but uneven p orbitals, which aren't counted, often outweigh it.", "The remaining notes are on the crystal's structure and ground state.", "The magnetic order is undecided, since the lowest states are too close to rank with confidence."]}, "run_times": {"this_property": ["r²SCAN single point with electric field gradients, 2 runs (20 atoms, spin-polarised): 71 s (324 k-points) and 1.7 min (900 k-points) on 16 vCPUs (AMD EPYC).", "r²SCAN single point (20 atoms, 338 k-points, spin-polarised): 87 s on 16 vCPUs (AMD EPYC).", "Together these used 70 vCPU-minutes."]}}